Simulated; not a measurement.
{"formula": "TaNiAu2", "space_group": "P4mm", "property": "Mössbauer parameters", "of": {"nucleus": "197Au"}, "method": {"name": "r²SCAN", "program": "dft", "known_error": "Those of linear gold(I) were 11 to 38% too small, and those of square-planar gold(III) up to 1.9 mm/s off, most of all where the measured one is near zero."}, "notes": ["Spin–orbit coupling is left out, which can move the gradients at and beside Ta and Au. In our tests it moved some heavy elements' by next to nothing, and Bi's in Bi₂Se₃ by over half.", "The line was fitted to shifts from −1.47 to +2.45 mm/s, so one outside that range may be further off."], "values": {"sites": {"Au1": {"isomer_shift_mm_per_s": null, "quadrupole_splitting_mm_per_s": 0.83, "Vzz_1e21_V_per_m2": 7.82, "asymmetry": 0, "Vzz_axis": "along c"}, "Au2": {"isomer_shift_mm_per_s": null, "quadrupole_splitting_mm_per_s": -0.42, "Vzz_1e21_V_per_m2": -3.99, "asymmetry": 0, "Vzz_axis": "along c"}}}, "structure": {"cell": {"a": 2.876, "c": 7.606}, "sites": [["Ta", "1a", 0, 0, 0], ["Ni", "1b", 0.5, 0.5, 0.2163], ["Au", "1a", 0, 0, 0.4459], ["Au", "1b", 0.5, 0.5, 0.7297]], "relaxed_in": "r²SCAN", "starting_structure": "a calculated one from the Alexandria database"}, "ground_state": {"method": "r²SCAN", "program": "dft", "energy_above_hull_meV_per_atom": 90, "magnetic_order": "none"}, "notes_on_the_results": {"notes": ["The parameters are for atoms at rest. Velocities are for the γ ray of 77.3 keV. The splitting has the sign of eQVzz, for the ground level's tabulated quadrupole moment Q of +547 mb (Stone, IAEA, INDC(NDS)-0833, 2021). A site's number counts its element's sites in the structure's order.", "At Au1 the isomer shift comes out as +1.27 mm/s.", "At Au2 the isomer shift comes out as +2.47 mm/s.", "By Löwdin's projections in the DFT code, Au1's d orbitals hold 9.74 electrons, and dxy + dx²−y² − (dxz + dyz)/2 − dz² is +0.02, with z along the axis of Vzz; Au2's d orbitals hold 9.62 electrons, and dxy + dx²−y² − (dxz + dyz)/2 − dz² is +0.03, with z along the axis of Vzz. These counts move charge from anions to cations, so they compare only between sites with like neighbours, and to about 0.03 electron. A positive imbalance makes Vzz more positive, but uneven p orbitals, which aren't counted, often outweigh it.", "The isomer shift is against a source in Pt, from the density at the nucleus by a straight line that is fitted to the measured shifts of 12 sites. It misses those by nearly a fifth of their range, so the shift isn't given as a value."]}, "run_times": {"this_property": ["r²SCAN single point with electric field gradients (4 atoms, 15,680 k-points): 3.0 min on 4 vCPUs (Intel Xeon).", "r²SCAN single point with electric field gradients on a coarser k-mesh as a check (4 atoms, 6,174 k-points): 95 s on 4 vCPUs (Intel Xeon).", "r²SCAN single point (4 atoms, 3,380 k-points): 44 s on 4 vCPUs (AMD EPYC).", "Together these used 21 vCPU-minutes."]}}